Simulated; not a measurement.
{"formula": "Mg3SbN", "space_group": "Pm-3m", "property": "lattice thermal conductivity", "of": {"temperature_K": 600}, "method": {"name": "the phonons' Boltzmann equation with three-phonon, four-phonon and isotope scattering, and wave-like tunnelling between branches, on forces from r²SCAN", "program": "The DFT code, phono3py 4.13 and FourPhonon 1.3, with our own scripts for the force constants", "known_error": "In our test of r²SCAN near 300 K on 44 crystals that are bonded in three dimensions, it lay typically 13% above single crystals' measured values and 50% above polycrystals', and one in ten was off by a factor of 2."}, "notes": ["The crystal is taken as perfectly ordered, and any mixing of its elements on one kind of site, as in a solid solution, would usually lower the conductivity, and greatly if their masses differ widely.", "The conductivity is a mean over directions, for the perfect lattice as it is at 0 K, whether or not that survives to this temperature.", "The force constants were fitted to the forces in 74 randomly displaced supercells, with Born charges found by perturbation theory with r²SCAN.", "The strongest bonds set the cubic forces' share, which says little of a loosely held atom.", "The carriers' medians are weighted by the heat that each mode carries, and that of the free path needn't be the product of the other two. These medians follow whichever modes still carry the heat, so more scattering can raise them.", "Branches are counted from the lowest at each wavevector.", "The phonons' mesh has 2,197 wavevectors, and a listed mode's share of the heat is that of all its equivalent wavevectors together. The modes nearest Γ also stand for the longer waves that the mesh misses, so their shares, and those of the lowest frequencies, depend on the mesh. The four-phonon rates are sampled at random, so the lifetime and share of a mode that is scattered mostly that way can be far off.", "Tunnelling between branches is in the conductivity, and is left out of the shares of the heat and of the medians.", "The grains' walls are taken to scatter every phonon.", "Wavevectors q are in the reciprocal axes of the conventional cell.", "The values leave out spin–orbit coupling.", "The remaining notes are on the crystal's structure and ground state.", "The gap in r²SCAN is typically 20 to 30% too narrow, by our tests.", "With spin–orbit coupling a gap in r²SCAN is usually too narrow, so it needn't be nearer the real one than the gap without."], "values": {"conductivity_W_per_m_K": 4.2, "isotopically_pure_conductivity_W_per_m_K": 4.2, "conductivity_in_100_nm_grains_W_per_m_K": 3.4, "frequency_below_which_heat_is_carried_in_100_nm_grains_cm-1": {"50%": 108, "90%": 301}, "percent_of_heat_by_the_lowest_three_branches_in_100_nm_grains": 56, "lattice_thermal_diffusivity_mm2_per_s": 1.7, "isochoric_heat_capacity_MJ_per_m3_K": 2.43, "heat_carriers": {"median_free_path_nm": 8.7, "median_speed_km_per_s": 3.3, "median_lifetime_ps": 3.1, "percent_of_heat_capacity_that_carries_half_the_heat": 2.0}, "frequency_below_which_heat_is_carried_cm-1": {"50%": 86, "90%": 286}, "percent_of_heat_by_frequency_cm-1": {"0 to 50": 23, "50 to 100": 33, "100 to 150": 11, "150 to 200": 11, "200 to 250": 8, "250 to 300": 6, "300 to 350": 3, "350 to 400": 1, "over 400": 5}, "percent_of_heat_by_branch": {"1": 19, "2": 23, "3": 23, "4": 3, "5": 4, "6": 5, "7 to 15": 23}, "modes_that_carry_the_most_heat": [{"branch": 3, "at": "q = (1/13, 1/13, 0)", "equivalent_wavevectors": 12, "frequency_cm-1": 53, "speed_km_per_s": 6.0, "lifetime_ps": 13, "percent_of_heat": 5.2}, {"branch": 3, "at": "q = (1/13, 0, 0)", "equivalent_wavevectors": 6, "frequency_cm-1": 36, "speed_km_per_s": 5.9, "lifetime_ps": 18, "percent_of_heat": 4.2}, {"branch": 2, "at": "q = (1/13, 0, 0)", "equivalent_wavevectors": 6, "frequency_cm-1": 25, "speed_km_per_s": 4.2, "lifetime_ps": 35, "percent_of_heat": 4.0}, {"branch": 1, "at": "q = (1/13, 0, 0)", "equivalent_wavevectors": 6, "frequency_cm-1": 25, "speed_km_per_s": 4.2, "lifetime_ps": 35, "percent_of_heat": 4.0}, {"branch": 2, "at": "q = (1/13, 1/13, 0)", "equivalent_wavevectors": 12, "frequency_cm-1": 35, "speed_km_per_s": 3.9, "lifetime_ps": 21, "percent_of_heat": 3.6}, {"branch": 3, "at": "q = (2/13, 1/13, 0)", "equivalent_wavevectors": 24, "frequency_cm-1": 79, "speed_km_per_s": 5.0, "lifetime_ps": 6.1, "percent_of_heat": 2.8}, {"branch": 3, "at": "q = (1/13, 1/13, 1/13)", "equivalent_wavevectors": 8, "frequency_cm-1": 65, "speed_km_per_s": 5.6, "lifetime_ps": 10, "percent_of_heat": 2.2}, {"branch": 2, "at": "q = (2/13, 1/13, 0)", "equivalent_wavevectors": 24, "frequency_cm-1": 53, "speed_km_per_s": 3.5, "lifetime_ps": 9.1, "percent_of_heat": 2.0}], "heat_capacity_weighted_anharmonic_linewidth_percent_of_frequency": 3.6, "cubic_forces_at_classical_thermal_displacements_percent_of_harmonic": 20, "four_phonon_percent_of_heat_carrying_phonons_scattering": 17, "tunnelling_percent_of_conductivity": 9}, "structure": {"cell": {"a": 4.344}, "sites": [["Mg", "3c", 0, 0.5, 0.5], ["Sb", "1a", 0, 0, 0], ["N", "1b", 0.5, 0.5, 0.5]], "relaxed_in": "r²SCAN", "starting_structure": "a calculated one from the Materials Project"}, "ground_state": {"method": "r²SCAN", "program": "dft", "energy_above_hull_meV_per_atom": 0, "magnetic_order": "none"}, "notes_on_the_results": {"notes": ["The conductivity would be 23% higher without four-phonon scattering, and unchanged in the relaxation-time approximation.", "Our own correction for the longest sound waves, which phono3py's mesh samples poorly, gives 9% of the conductivity.", "Tunnelling isn't calculated again for the mean values without four-phonon scattering, with one isotope of each element and in grains, but is held at 0.36 W/(m K).", "By the fitted force constants, the lowest optical mode at Γ is 155 cm⁻¹, with 54% of its kinetic energy on Mg and 41% on Sb; and the lowest mode of the waves that double the cell, at M, is 97 cm⁻¹, with 100% of its kinetic energy on Sb.", "A separate calculation of its harmonic spectrum, by frozen waves, found no imaginary mode at its own wavevectors."]}, "run_times": {"this_property": ["Drawing of randomly displaced supercells: 1 s on 4 vCPUs (AMD EPYC).", "r²SCAN single point, 74 runs: from 10 s (20 atoms, 16 k-points) to 34 s (30 atoms, 18 k-points) on 4 vCPUs (AMD EPYC), summing to 25 min.", "r²SCAN single point, 4 runs (30 atoms): from 11 s (36 k-points) to 17 s (3×3×3 k-mesh) on 16 vCPUs (AMD EPYC), summing to 56 s.", "r²SCAN DFPT permittivity and Born charges with their ground state (5 atoms, 256 k-points, 864-point k-mesh for the density and further k-points of its own for the field's response): 38 s on 4 vCPUs (AMD EPYC).", "phono3py and FourPhonon, phonon Boltzmann transport with three-phonon scattering and randomly sampled four-phonon processes, after a fit of force constants to given forces (5 atoms, 2,197 three-phonon q-points): 74 s on 16 vCPUs (Intel Xeon).", "Together these used 2.3 vCPU-hours."]}}